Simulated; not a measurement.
{"formula": "GaP", "space_group": "F-43m", "property": "relaxed structure and ground state", "method": {"name": "PBE+D3", "program": "dft", "in_general": "The crystal is relaxed with density functional theory in a plane-wave PAW code, using PBE+D3, with spin. That is PBE, a GGA functional, with the D3(BJ) correction for dispersion forces. DFT starts from a learned potential's guess (PET-MAD or PET-OMat) where that lies near the starting structure, and from the starting structure too where the guess goes far. A few collinear magnetic orders are tried wherever a moment survives, and the relaxation keeps the starting symmetry unless such an order lowers it. All this is at 0 K, for perfectly ordered crystals, without zero-point energy, spin–orbit coupling or a Hubbard U."}, "structure": {"cell": {"a": 5.446}, "sites": [["Ga", "4a", 0, 0, 0], ["P", "4c", 0.25, 0.25, 0.25]], "relaxed_in": "PBE+D3", "starting_structure": "a measured one from the Crystallography Open Database", "before_relaxation": {"space_group": "F-43m", "cell": {"a": 5.45}, "sites": [["Ga", "4a", 0, 0, 0], ["P", "4c", 0.25, 0.25, 0.25]]}}, "values": {"volume_Å3_per_atom": 20.19, "density_g_per_cm3": 4.14, "formation_energy_eV_per_atom": -0.415, "band_gap_eV": 1.58, "least_direct_gap_eV": 1.85, "magnetic_order": "none"}, "measured": ["Measured at an unlisted temperature: a = 5.450 Å (Wyckoff, Crystal Structures, volume 1, 1963; COD 9008846). The relaxed volume is 0.2% smaller."], "notes_on_the_results": {"notes": ["Relaxed GaP: space group F-43m, 2 atoms in the primitive cell, 20.19 Å³ per atom, 4.14 g/cm³", "Neighbours: Ga has 4 P at 2.36 Å [GaP₄ tetrahedron]. P has 4 Ga at 2.36 Å. The shortest Ga–Ga distance is 3.85 Å.", "Formation energy: −0.415 eV per atom, from α-Ga (space group Cmce) and black P (space group Cmce; measured enthalpies start from red P or else from white P, which lies higher).", "Magnetism: no moments survive from a start with parallel spins.", "Band gap (PBE+D3): 1.58 eV, indirect, from Γ to a point near k = (0.85, 0, 0). The least direct gap is 1.85 eV, at Γ. Here k is in the reciprocal axes of the conventional cell."]}, "run_times": {"this_calculation": ["PBE+D3 single point, 2 runs (2 atoms): 2 s (1,024 k-points) and 6 s (6×6×6 k-mesh, spin-polarised) on 4 vCPUs (Intel Xeon).", "PBE+D3 relaxation (2 atoms, 6×6×6 k-mesh, 4 steps): 4 s on 4 vCPUs (Intel Xeon).", "PBE+D3 single point with band energies, 3 runs (2 atoms, 6×6×6 k-mesh): from 2 s (bands at 6 k-points) to 6 s (bands at 69 k-points) on 4 vCPUs (Intel Xeon), summing to 12 s.", "s-dftd3, D3 dispersion energies at several volumes (2 atoms): 1 s on 4 vCPUs (AMD EPYC).", "Together these used 1.7 vCPU-minutes."]}}